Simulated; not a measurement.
{"formula": "NaLi2ZnF6", "space_group": "C2/c", "property": "refractive index and optical absorption", "method": {"name": "r²SCAN by independent particles, moved to HSE06's gap, without excitons, local fields, phonons or spin–orbit coupling", "program": "dft", "known_error": "Our tests don't cover a spectrum that fails its checks."}, "notes": ["Coordinates of k are in the reciprocal axes of the conventional cell.", "The remaining notes are on the crystal's structure and ground state.", "r²SCAN can choose the wrong magnetic order, or give one to a crystal that really has none."], "caution": "Some of these results are doubtful; see the notes after them.", "structure": {"cell": {"a": 9.321, "b": 9.331, "c": 5.355, "beta": 99.02}, "sites": [["Na", "4e", 0, 0.0841, 0.25], ["Li", "8f", 0.1817, 0.4131, 0.3102], ["Zn", "4e", 0, 0.7252, 0.25], ["F", "8f", 0.1039, 0.2704, 0.0733], ["F", "8f", 0.1199, 0.113, 0.6427], ["F", "8f", 0.1324, 0.4165, 0.6372]], "relaxed_in": "r²SCAN", "starting_structure": "a calculated one from the Alexandria database"}, "values": {"refractive_index_at_589_nm": null, "onset_of_direct_absorption_at_1_per_μm_eV": null}, "ground_state": {"method": "r²SCAN", "program": "dft", "energy_above_hull_meV_per_atom": 44, "magnetic_order": "ferromagnetic", "kind_of_order_is_decided_in_this_method": false}, "notes_on_the_results": {"notes": ["The unshifted direct gap is under 0.15 eV. The dipoles grow as one over that gap, and a shift doesn't shrink them, so the absorption near the edge can be far too high. So none of the figures in these notes is given as a value.", "Optical spectrum by independent particles, in the DFT code with r²SCAN, without excitons, local fields, phonons or spin–orbit coupling. Every transition is moved up by 1.20 eV, which makes the least direct gap 1.34 eV, as in HSE06. The band gap in HSE06 is 1.28 eV, and without phonons nothing is absorbed between the two.", "The transition across r²SCAN's least direct gap, at the zone-boundary point k = (0, 1, 0), is forbidden or nearly so: its Kane energy 2|p|²/m is under 0.01 eV. No transition at that point up to 3.0 eV higher has a mean Kane energy of 1 eV.", "Averaged over polarisations, absorption reaches 1 per μm (10⁴ cm⁻¹) at 1.35 eV, which is 0.07 eV above the band gap of 1.28 eV, and 10 per μm at 1.45 eV. At 589 nm (2.10 eV) it is 14 per μm.", "Some polarisation reaches 1 per μm at 1.34 eV, and at 1.51 eV all of them do, a spread of 0.17 eV. The first polarisation lies at 5° from a and the last nearly perpendicular to the ab plane, 88° apart.", "Up to 8 eV, the mean ε₂, smoothed by 0.1 eV, has peaks of 1.6 at 1.5 eV, 2.6 at 2.6 eV and 4.2 at 4.3 eV.", "With the ions held, the mean permittivity is 3.05 in the static limit, for a long-wave index of 1.75 and a birefringence of 0.181. At 589 nm the mean refractive index is 2.00 (1.85 at 20° from c, 1.86 along b and 2.28 at 29° from a), with a birefringence of 0.429. That photon's energy lies above the direct gap, so the index there is the real part of a complex one, and can change fast with the wavelength. The mean index doesn't rise from 656 nm to 486, where it is 1.89 and 1.87, so it has no Abbe number.", "Sunlight (AM1.5G) offers 36.4 mA/cm² above the band gap of 1.28 eV, of which a film 500 nm thick on a mirror, with no reflection at its front, absorbs 31.3 by direct transitions. With only the radiative loss of a perfect absorber with that gap, the film's efficiency would be 28.2%.", "The shift exceeds the gap that it corrects, so the strength of the absorption near the edge is uncertain. In a magnet one shift for all transitions is crude, and those within an ion's own shell, which colour many such crystals, are missing.", "The remaining notes are on the crystal's structure and ground state.", "The magnetic order is undecided, since the lowest states are too close to rank with confidence.", "The gap depends on the order: in r²SCAN and on the same k-points, another state, with opposed spins and no net moment, has a gap of 0.25 eV.", "In r²SCAN, a gap as narrow as this crystal's is often half the real one, or less."]}, "run_times": {"this_property": ["HSE06 single point with band energies (20 atoms, 36 k-points, bands at 6 k-points, spin-polarised): 56 s on 16 vCPUs (Intel Xeon).", "r²SCAN single point with independent-particle optics (20 atoms, 432 k-points, 124 bands, k·p interpolation between the k-points, spin-polarised): 1.9 min on 16 vCPUs (Intel Xeon).", "r²SCAN single point with independent-particle optics (20 atoms, 432 k-points, 1 k-point for the optics, 23 empty bands, spin-polarised): 1.7 min on 16 vCPUs (Intel Xeon).", "Together these used 73 vCPU-minutes."]}}